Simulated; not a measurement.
{"formula": "LiTl3Pa2Te6", "space_group": "C2/m", "property": "a calculation that gave no result", "of": {"calculation": "a calculation of field gradients", "settings": {"element": "Li", "spin_orbit": false}}, "method": {"name": "a calculation of field gradients, for the crystal as relaxed in r²SCAN+rVV10", "program": "dft"}, "notes": ["The remaining notes are on the crystal's structure and ground state.", "Few compounds of Pa have been made, so a missing competing phase is likelier than usual.", "A partly filled 5f shell has several states in r²SCAN, and a calculation can end in one that is up to 0.1 eV per atom above the lowest, with another gap and another ranking of the magnetic orders.", "With moments on an open 5f shell, the gap in r²SCAN+rVV10 was typically one to two thirds of HSE06's in our tests, both without spin–orbit coupling, which may narrow them.", "With spin–orbit coupling a gap in r²SCAN+rVV10 is usually too narrow, so it needn't be nearer the real one than the gap without.", "r²SCAN+rVV10 can choose the wrong magnetic order, or give one to a crystal that really has none."], "caution": "The crystal's structure or ground state is in some doubt; see the notes after the results.", "structure": {"cell": {"a": 7.689, "b": 13.329, "c": 8.475, "beta": 107.47}, "sites": [["Li", "2a", 0, 0, 0], ["Tl", "2d", 0, 0.5, 0.5], ["Tl", "4h", 0, 0.1657, 0.5], ["Pa", "4g", 0, 0.3332, 0], ["Te", "4i", 0.2659, 0, 0.7871], ["Te", "8j", 0.2421, 0.1696, 0.2182]], "relaxed_in": "r²SCAN+rVV10", "starting_structure": "a calculated one from the Alexandria database"}, "ground_state": {"method": "r²SCAN+rVV10", "program": "dft", "energy_above_hull_meV_per_atom": 5, "magnetic_order": "antiferromagnetic"}, "notes_on_the_results": {"notes": ["The electrons settled in another state when they were calculated again.", "The remaining notes are on the crystal's structure and ground state.", "The ground state's moments on protactinium are the spins alone, without the orbital moments that spin–orbit coupling brings. The real moments on protactinium, and their order, may be quite different, or they may vanish.", "The ground state's band edges weren't searched for again with spin–orbit coupling, so its gap with that may be too wide."]}, "run_times": {"this_calculation": ["r²SCAN+rVV10 single point with electric field gradients, 2 runs (24 atoms, 50 k-points, spin-polarised): 98 s to 7.8 min each on 16 vCPUs."]}}